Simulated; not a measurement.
{"formula": "AgGaSnSe4", "space_group": "I-4", "property": "large polarons", "method": {"name": "r²SCAN+rVV10, by Fröhlich's model and Feynman's solution of it, from the band masses, the Born charges and the vibrations at Γ, with the response to a field in r²SCAN", "program": "dft", "known_error": "In our tests on six simple semiconductors and halides, the electrons' coupling lay within 20% of the value that follows from measurements in five (listed by Devreese, arXiv:cond-mat/0004497) and was half of it in CuCl (whose measured phonon we took from memory), and holes, edges of d or f bands and compounds of Pb, Bi or Po weren't tested."}, "notes": ["Spin–orbit coupling is left out. Where an edge is made of the levels of Sn or Se, other than s levels, it can change that carrier's mass severalfold, and the other values change with the mass.", "Masses are in electron masses, at the polar phonons' energy from each band edge, and α is the Fröhlich coupling. The model leaves out short-range forces, which can trap a carrier whatever its α.", "The remaining notes are on the crystal's structure and ground state.", "r²SCAN+rVV10 puts Cu's and Ag's filled d levels too high, so such a compound's gap is typically 0.6 to 1.1 eV too narrow, and can close."], "caution": "Some of these results are doubtful; see the notes after them.", "structure": {"cell": {"a": 5.834, "c": 10.883}, "sites": [["Ag", "2a", 0, 0, 0], ["Ga", "2b", 0, 0, 0.5], ["Sn", "2c", 0, 0.5, 0.25], ["Se", "8g", 0.2153, 0.2519, 0.6329]], "relaxed_in": "r²SCAN+rVV10", "starting_structure": "a calculated one from the Materials Project"}, "values": {"electron_frohlich_coupling": 0.353, "electron_polaron_binding_meV": 8.5, "electron_polaron_mass_m_e": 0.19, "hole_frohlich_coupling": 0.949, "hole_polaron_binding_meV": 23, "hole_polaron_mass_m_e": null, "mean_longitudinal_polar_phonon_meV": 24}, "ground_state": {"method": "r²SCAN+rVV10", "program": "dft", "energy_above_hull_meV_per_atom": 10, "magnetic_order": "none"}, "notes_on_the_results": {"notes": ["ε∞ is 7.60 and ε₀ is 10.3, and 1/ε∞ − 1/ε₀, as a mean over directions, is 0.0345. The longitudinal polar modes that screen most lie between 14 and 33 meV.", "Electrons, at Γ: the conductivity mass is 0.18, and α uses ⟨√m⟩² = 0.17. Summed over the polar modes, α is 0.35, and with a mean phonon of 24 meV the length √(ħ/2mω) is 30.3 Å. The polaron is bound by 8.5 meV, and its mass is 0.19.", "Holes, at Γ: the conductivity mass is 0.89, and α uses ⟨√m⟩² = 1.2, over 3 bands. Summed over the polar modes, α is 0.95, and with a mean phonon of 24 meV the length √(ħ/2mω) is 11.3 Å. The polaron is bound by 23.0 meV, and its mass is 1.1. With the band's anisotropy, the coupling adds to the polaron's mass, to first order, as α = 1.37 would in a round band. By direction and band, the masses run from about 0.16 to 22 or more, so one mass stands for them only roughly. The band is no ellipsoid, and by a rough estimate its warping could change the polaron's mass by over a fifth. So the polaron's mass counts as no value. At 0.34 Å⁻¹ from this edge the band is still within 0.03 eV of it, so these carriers' values are rough.", "Each band within 0.12 eV of an edge is calculated out to 0.4 Å⁻¹ from it, and interpolated smoothly between the calculated directions. The conductivity mass is from the carriers' mean squared speed in those bands, by Boltzmann's weights. Their kT is set to two fifths of the phonons' energy, so that a parabolic band's current would be carried at that energy.", "For the coupling and the range of masses, a band is taken as a parabola in each direction, which understates α and the polaron's mass where it flattens further out. Where it doesn't reach the phonons' energy, the parabola is fitted where it comes nearest to that, and is rough. In the coupling, a split-off band counts by its Boltzmann factor at 300 K, or is left out if it's over 0.04 eV away and flat in some direction. A polaron's mass is the conductivity mass times the factor that Feynman's whole solution gives for the ellipsoid that best fits its band.", "With so narrow a calculated gap, ε∞ and a light band's mass can be far off, and the polarons' values with them."]}, "run_times": {"this_property": ["r²SCAN+rVV10 finite-difference Γ-point phonons with their ground state (7 atoms, 128 k-points): 2.0 min on 16 vCPUs (Intel Xeon).", "r²SCAN DFPT permittivity and Born charges with their ground state (7 atoms, 128 k-points, 432-point k-mesh for the density and further k-points of its own for the field's response): 70 s on 16 vCPUs (Intel Xeon).", "r²SCAN+rVV10 single point with band energies, 4 runs (7 atoms, 4×4×4 k-mesh): from 10 s (bands at 10 k-points) to 19 s (bands at 49 k-points) on 4 vCPUs (Intel Xeon), summing to 52 s.", "r²SCAN+rVV10 single point with band energies (7 atoms, 4×4×4 k-mesh, bands at 169 k-points): 50 s on 4 vCPUs (Intel Xeon).", "Together these used 57 vCPU-minutes."]}}